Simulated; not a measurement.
{"formula": "Co3InSnS2", "space_group": "R-3m", "property": "point defect", "of": {"defect": "Se on S's site"}, "method": {"name": "DD-RSH-CAM supercell at one k-point, with the atoms held where r²SCAN left them after a search in PBEsol, and corrected for its size", "program": "VASP 6.6.1, with our DFT code for the band gap and the permittivities, and pydefect 0.10.1 for the correction"}, "notes": ["Charges from +2 to −2 were calculated, in a supercell of 56 atoms whose images lie 10.5 Å apart. There, at one mean-value k-point, away from Γ, VASP relaxed 14 defect structures with PBEsol, and then, with r²SCAN, the best at each charge that the defect held. A relaxation stops, often at its first step in the second functional, once it is predicted to gain under 4 meV more in the first or 8 meV in the second, and that gain is counted. One that runs out of steps may have up to 50 meV left. The size correction (after Kumagai and Oba) uses a static permittivity of 51 to 52 by axis.", "An electron that might trap itself beside it wasn't sought. Only the nearest neighbours are listed, so longer bonds may be left out.", "The remaining notes are on the crystal's structure and ground state.", "r²SCAN puts the magnetic metals Cr, Fe and Co too low in energy beside many of their compounds, so this crystal's energy above the hull may be too high."], "caution": "Some of these results are doubtful; see the notes after them.", "values": {"host_band_gap_eV": 0.26, "stable_charges": [0], "transition_levels": []}, "structure": {"cell": {"a": 5.252, "c": 13.528}, "sites": [["Co", "9d", 0.5, 0, 0.5], ["In", "3a", 0, 0, 0], ["Sn", "3b", 0, 0, 0.5], ["S", "6c", 0, 0, 0.279]], "relaxed_in": "r²SCAN", "starting_structure": "a calculated one from the Materials Project"}, "ground_state": {"method": "r²SCAN", "program": "our DFT code", "energy_above_hull_meV_per_atom": 34, "magnetic_order": "none"}, "notes_on_the_results": {"notes": ["VASP then ran DD-RSH-CAM on one of the defect's structures and on the perfect cell, with the atoms held. Those are the states that were stable in r²SCAN or might become so, and the hybrid hasn't tested any other charge. The valence-band top is the perfect cell's highest level, moved by r²SCAN's step from its k-point to the true top, and the gap of 0.3 eV is DD-RSH-CAM's by our DFT code. These values leave out spin–orbit coupling, which hardly changes the ground state's gap. DD-RSH-CAM's share of exact exchange falls from 100% at short range to 3% at long range, which is the inverse of the crystal's electronic permittivity, and is half way between at 0.3 Å. Where a band edge is made of d levels whose shell isn't full, DD-RSH-CAM's gap can be far too wide: by 1 to 3 eV in the monoxides from MnO to NiO (Liu et al., 2020, J. Phys.: Condens. Matter 32, 015502). In our tests it is 0.7 eV too wide in TiO₂, whose shell is empty, and in LiCoO₂, whose cobalt has no moment, it is 6.5 eV where HSE06 gives 4.2.", "The defect is neutral at every Fermi level, with no level found in the gap. No positive state was found to be stable in the gap. No negative state was found to be stable in the gap.", "Counting from the valence-band top, the study from r²SCAN's energies, in HSE06's gap of 0.7 eV, has no level in the gap.", "At a charge of 0, it has 3 Co at 2.27 Å, where S had 3 Co at 2.15 Å.", "At a charge of 0, DD-RSH-CAM leaves a force of 0.7 eV/Å, net of any in the perfect cell, on an atom, so that state might gain up to some tenths of an eV by relaxing.", "The remaining notes are on the crystal's structure and ground state.", "In r²SCAN, a gap as narrow as this crystal's is often half the real one, or less."], "on_the_method": {"known_error": "This sort of defect wasn't checked systematically, but donors' levels deeper than 0.1 eV were 0.4 eV from measured ones on average, and anion vacancies' 0.2 eV."}}, "run_times": {"this_property": ["Our DFT code, r²SCAN DFPT permittivity and Born charges with their ground state (7 atoms, 7×7×7 k-mesh, further k-points of its own for the field's response): 19 s on 16 vCPUs (AMD EPYC).", "Our DFT code, RPA@r²SCAN dielectric matrix at one q-point with its ground state (7 atoms, 4 k-points, 967 empty bands, 150 eV screening cutoff): 8 s on 16 vCPUs (AMD EPYC).", "Our DFT code, DD-RSH-CAM single point, 2 runs (7 atoms, 5×5×5 k-mesh): 32 to 34 s each on 16 vCPUs (AMD EPYC).", "Our DFT code, DD-RSH-CAM's screened stand-in single point with band energies, 2 runs (7 atoms, 5×5×5 k-mesh): 57 s (bands at 3 k-points) and 73 s (bands at 5 k-points) on 16 vCPUs (AMD EPYC).", "Our DFT code, r²SCAN single point (7 atoms, 108 k-points): 7 s on 4 vCPUs (AMD EPYC).", "Our DFT code, HSE06 single point with band energies, 2 runs (7 atoms, 5×5×5 k-mesh): 35 s (bands at 3 k-points) and 49 s (bands at 5 k-points) on 16 vCPUs (AMD EPYC).", "Our DFT code, HSE06 single point (7 atoms, 5×5×5 k-mesh): 21 s on 16 vCPUs (AMD EPYC).", "Our DFT code, r²SCAN single point with band energies (7 atoms, 6×6×6 k-mesh, bands at 4 k-points): 7 s on 4 vCPUs (AMD EPYC).", "Our DFT code, r²SCAN DFPT Γ-point phonons, permittivity and Born charges with their ground state (7 atoms, 7×7×7 k-mesh, further k-points of its own for the field's response): 45 s on 16 vCPUs (AMD EPYC).", "pydefect, finite-size charge corrections, 11 runs: 2 s each on 4 vCPUs (Intel Xeon), summing to 22 s.", "Its runs, timed or not, include those on the perfect crystal, and the semilocal search for the defect's structures."]}}